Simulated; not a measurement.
{"formula": "CoGa2TiO6", "space_group": "R3", "property": "effective masses", "method": {"name": "r²SCAN+U without spin–orbit coupling or phonons, as the bare bands' conductivity masses, averaged over each edge's carriers at 300 K", "program": "The DFT code and BoltzTraP2 26.3.1"}, "notes": ["A carrier's mass is the harmonic mean over directions.", "The distance to the next band is the least at one k-point, among the states within 0.1 eV of the edge.", "The moments are held in their order, which a real crystal may have lost at 300 K. Another order, even of nearly the same energy, can halve or double a heavy mass.", "These masses can depend strongly on the U, and with the same U two codes differed by a quarter in one of our tests. Real carriers in such a crystal may hop as small polarons, which are left out.", "The remaining notes are on the crystal's structure and ground state.", "In our tests on oxides, the gap in r²SCAN with a U missed measured ones by 0.5 eV on average, and was about as often too wide as too narrow.", "r²SCAN+U can choose the wrong magnetic order, or give one to a crystal that really has none."], "caution": "Some of these results are doubtful; see the notes after them.", "values": {"electron_mass_mₑ": 4.6, "electron_masses_by_direction_mₑ": {"in the ab plane": 3.5, "along c": 13}, "electron_density_of_states_mass_mₑ": 9.3, "effective_density_of_conduction_states_at_300_K_per_cm3": 7.1e+20, "distance_to_the_next_conduction_band_of_its_spin_eV": 0.01, "hole_mass_mₑ": 7.4, "hole_masses_by_direction_mₑ": {"in the ab plane": 5.9, "along c": 15}, "hole_density_of_states_mass_mₑ": 12, "effective_density_of_valence_states_at_300_K_per_cm3": 1e+21, "distance_to_the_next_valence_band_of_its_spin_eV": 0.0}, "structure": {"cell": {"a": 5.047, "c": 13.611}, "sites": [["Co", "3a", 0, 0, 0], ["Ga", "3a", 0, 0, 0.2161], ["Ga", "3a", 0, 0, 0.7122], ["Ti", "3a", 0, 0, 0.5042], ["O", "9b", -0.0004, 0.3151, 0.1124], ["O", "9b", 0.049, 0.6857, 0.2751]], "relaxed_in": "r²SCAN+U (U = 2.3 eV on Co and 1.4 eV on Ti)", "starting_structure": "a calculated one from the Alexandria database"}, "ground_state": {"method": "r²SCAN+U", "program": "dft", "energy_above_hull_meV_per_atom": 63, "magnetic_order": "antiferromagnetic"}, "notes_on_the_results": {"notes": ["The magnetic cell is twice as large as the crystal's primitive cell. That folds the bands, so the next band can be the same one, brought from another wavevector."], "on_the_method": {"known_error": "We have no test on magnets or on bands as narrow as its electrons' and holes', whose masses depend strongly on the functional and the U, and whose real carriers often hop as small polarons."}}, "run_times": {"this_property": ["r²SCAN+U single point with band energies, 5 runs (20 atoms, 256 k-points, spin-polarised): from 17 s (bands at 6 k-points) to 86 s (bands at 320 k-points) on 16 vCPUs (AMD EPYC), summing to 4.6 min.", "BoltzTraP2, band interpolation and Boltzmann transport (20 atoms, 20 bands, 308 irreducible k-points): 12 s on 4 vCPUs (Intel Xeon).", "Together these used 74 vCPU-minutes."]}}